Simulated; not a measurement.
{"formula": "TlBr", "space_group": "Pm-3m", "property": "the band gap as a Kohn–Sham gap plus an explicit derivative discontinuity", "method": {"name": "the GLLB-SC potential, starting from the crystal as relaxed in r²SCAN+rVV10", "program": "GPAW 26.7.0", "run_in": "GLLB-SC", "in_general": "Kuisma and colleagues' potential (2010) models exact exchange, and jumps when an electron is added. It runs self-consistently on the ground state's structure, in any antiferromagnetic order, without spin–orbit coupling. Against measured gaps (Tran and Blaha's list, 2017), at measured cells, ours err by 0.35 eV without bias for 29 common s–p semiconductors. They average 0.8 eV too high for 19 wide-gap insulators, and 0.9 too low for four copper(I) compounds. GPAW gives the levels and the discontinuity, and our own scripts find the band edges. Any check in JDFTx uses pseudopotentials from an atomic solver of our own, since it can't read GPAW's files."}, "structure": {"cell": {"a": 3.946}, "sites": [["Tl", "1a", 0, 0, 0], ["Br", "1b", 0.5, 0.5, 0.5]], "relaxed_in": "r²SCAN+rVV10", "starting_structure": "a measured one from the Crystallography Open Database"}, "values": {"band_gap_in_GLLB-SC_in_eV": 3.43, "excess_of_the_least_direct_gap_over_the_band_gap_in_GLLB-SC_in_eV": 0}, "notes_on_the_results": {"notes": ["Band gap in GLLB-SC, by GPAW, on the structure that r²SCAN+rVV10 gave: 3.43 eV, direct, at X.", "The Kohn–Sham levels lie 2.40 eV apart, and the derivative discontinuity raises the empty ones by 1.03 eV.", "We made the PAW file for Tl afresh with GPAW's generator, in GLLB-SC, on a finer radial grid than the supplied one's and with a weaker filter on the projectors. In GLLB-SC it's untested against an all-electron program.", "Spin–orbit coupling, which is left out, can change a gap with Tl by several tenths of an eV, and usually narrows it.", "Band gap in r²SCAN+rVV10 itself, by our DFT code in the ground state: 2.18 eV, direct, at X."]}, "run_times": {"this_calculation": ["GPAW, GLLB-SC ground state and band-edge search, with the making of its PAW files (2 atoms, 128 k-points): 28 s on 4 vCPUs (AMD EPYC)."]}}